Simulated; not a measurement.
{"formula": "Li3YBr4Cl2", "space_group": "C2", "property": "refractive index and optical absorption", "method": {"name": "r²SCAN+rVV10 by independent particles, moved to HSE06's gap, without excitons, local fields, phonons or spin–orbit coupling", "program": "dft", "known_error": "In our tests on 54 crystals with direct gaps over 1.2 eV, it missed the refractive index measured below the gap by 3% on average, while Abbe numbers were about a quarter too high, and absorption near the edge was often only half the measured."}, "notes": ["The onsets rest on HSE06's gap, which is too narrow in such halides, and leave out excitons, which lower a real edge and so take back part of that error. In our tests on five, that gap lay from 1.5 eV under the measured edge of absorption to 0.3 above it.", "Coordinates of k are in the reciprocal axes of the conventional cell.", "The remaining notes are on the crystal's structure and ground state.", "The gap of a halide in r²SCAN+rVV10 is typically 25 to 35% too narrow, by our tests."], "values": {"refractive_index_at_long_wavelengths": 1.81, "electronic_permittivity": 3.28, "refractive_index_at_589_nm": 1.84, "refractive_index_at_589_nm_by_polarisation": {"at 44° from c": 1.83, "along b": 1.84, "at 23° from a": 1.86}, "birefringence_at_long_wavelengths": 0.028, "birefringence_at_589_nm": 0.031, "abbe_number": 35, "onset_of_direct_absorption_at_1_per_μm_eV": 5.63, "onset_above_band_gap_eV": 0.32, "onset_of_direct_absorption_at_10_per_μm_eV": 5.87, "direct_absorption_at_589_nm_per_μm": 0, "efficiency_of_an_ideal_solar_cell_0.5_μm_thick_by_direct_absorption_percent": 0.0}, "structure": {"cell": {"a": 6.725, "b": 11.516, "c": 6.68, "beta": 110.87}, "sites": [["Li", "2a", 0, 0, 0], ["Li", "2a", 0, 0.3406, 0], ["Li", "2b", 0, 0.4875, 0.5], ["Y", "2a", 0, 0.6776, 0], ["Br", "4c", 0.247, 0.5018, 0.258], ["Br", "4c", 0.2466, 0.1669, 0.2492], ["Cl", "4c", 0.252, 0.8452, 0.2222]], "relaxed_in": "r²SCAN+rVV10", "starting_structure": "a calculated one, made by putting other elements into a structure from the Materials Project or the Crystallography Open Database and relaxing it with the learned potential PET-OMat"}, "ground_state": {"method": "r²SCAN+rVV10", "program": "dft", "energy_above_hull_meV_per_atom": 10, "magnetic_order": "none"}, "notes_on_the_results": {"notes": ["Every transition is moved up by 0.78 eV, which makes the least direct gap 5.36 eV, as in HSE06. The band gap in HSE06 is 5.31 eV, and without phonons nothing is absorbed between the two.", "The transition across r²SCAN+rVV10's least direct gap, at the zone-boundary point k = (0, 1, 0), is weak: its Kane energy 2|p|²/m is 0.14 eV, as a mean over polarisations. The first transition at that point whose mean Kane energy is 1 eV or more lies 1.20 eV higher.", "Some polarisation reaches 1 per μm at 5.47 eV, and at 5.79 eV all of them do, a spread of 0.33 eV. The first polarisation lies at 47° from a and the last along b, 90° apart.", "Up to 12 eV, the mean ε₂, smoothed by 0.1 eV, has peaks of 3.0 at 6.6 eV and 5.3 at 8.2 eV."]}, "run_times": {"this_property": ["HSE06 single point with band energies (10 atoms, 3×3×3 k-mesh, bands at 5 k-points): 22 s on 16 vCPUs (Intel Xeon).", "r²SCAN+rVV10 single point with independent-particle optics (10 atoms, 84 k-points, 81 bands, k·p interpolation between the k-points): 1.9 min on 4 vCPUs (Intel Xeon).", "r²SCAN+rVV10 single point with independent-particle optics (10 atoms, 84 k-points, 1 k-point for the optics, 31 empty bands): 66 s on 4 vCPUs (Intel Xeon).", "Together these used 18 vCPU-minutes."]}}